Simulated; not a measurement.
{"formula": "Nb2MoO8", "space_group": "P1", "property": "surface energy and band edges", "of": {"face": "(0 1 1)", "terminations": ["O, with Nb at 0.41 Å, O at 0.88 Å, O at 1.00 Å and O at 1.63 Å beneath it as cut", "O, with O at 0.39 Å and Nb at 0.80 Å beneath it as cut"]}, "method": {"name": "r²SCAN on a slab", "program": "dft"}, "notes": ["The cut breaks 9.6 Nb–O (2.18 to 2.21 Å) and 2.4 Mo–O (2.28 Å) bonds per nm², for the two new faces together.", "The slab's two sides differ, so its energy and stress are their means, and any pair of numbers is in the order of the terminations.", "The slab is bare and stoichiometric. A learned potential (PET-OMat) chose its cut.", "The remaining notes are on the crystal's structure and ground state.", "The gap in r²SCAN is typically 20 to 30% too narrow, by our tests."], "caution": "Some of these results are doubtful; see the notes after them.", "values": {"mean_surface_energy_J_per_m2": null, "ionisation_energy_eV": null, "electron_affinity_eV": null}, "structure": {"cell": {"a": 3.855, "b": 3.982, "c": 10.274, "alpha": 89.59, "beta": 79.19, "gamma": 89.85}, "sites": [["Nb", "1a", 0, 0, 0], ["Nb", "1a", 0.3686, 0.1323, 0.2625], ["Mo", "1a", 0.2764, 0.1532, 0.6317], ["O", "1a", 0.1059, 0.0658, 0.8135], ["O", "1a", 0.238, 0.5828, 0.6315], ["O", "1a", 0.2877, 0.0742, 0.4492], ["O", "1a", 0.3681, 0.5784, 0.2603], ["O", "1a", 0.4761, 0.0607, 0.0486], ["O", "1a", 0.7226, 0.0939, 0.6315], ["O", "1a", 0.8936, 0.072, 0.2135], ["O", "1a", 0.9983, 0.5542, 0.0014]], "relaxed_in": "r²SCAN", "starting_structure": "a calculated one from the Alexandria database", "slab": {"atoms": 55, "thickness_A": 18.6, "surface_cell": {"a": 3.85, "b": 10.99, "gamma": 100.0}}}, "ground_state": {"method": "r²SCAN", "program": "dft", "energy_above_hull_meV_per_atom": 14, "magnetic_order": "none"}, "notes_on_the_results": {"notes": ["As cut, the slab has an electric field inside, from a polar cut or from charge that passes between its sides, and it wasn't relaxed. Another termination of this face needn't have one. Such a field tilts a slab's levels, and makes its energy depend on its thickness. So its figures are unreliable, and none is given as a value."], "on_the_method": {"known_error": "None applies, since it gives no value."}}, "run_times": {"this_property": ["The learned potential PET-OMat, first guess at the structure, which DFT may not use (11 atoms): 11 s on 4 vCPUs (Intel Xeon).", "The learned potential PET-OMat, screening and relaxations of candidate slabs, 6 runs (at most 128 atoms): from 83 s (1 face) to 9.2 min (14 faces) on 16 vCPUs, summing to 23 min.", "r²SCAN single point, 21 runs: from 26 s (33 atoms, 36 k-points, cell with vacuum) to 7.2 min (110 atoms, 40 k-points, cell with vacuum) on 16 vCPUs (AMD EPYC), summing to 35 min.", "r²SCAN single point, 7 runs: from 10 s (11 atoms, 84 k-points) to 18 s (22 atoms, 42 k-points) on 4 vCPUs (AMD EPYC), summing to 96 s.", "r²SCAN single point with band energies, 2 runs (11 atoms, bands at 1 k-point): 9 s (50 k-points) and 10 s (60 k-points) on 4 vCPUs (AMD EPYC).", "HSE06 single point with band energies (11 atoms, 60 k-points, bands at 4 k-points): 25 s on 16 vCPUs (AMD EPYC).", "Together these used 15 vCPU-hours.", "These runs were for 8 cuts of its faces together."]}}